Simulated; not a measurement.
{"formula": "NaTbGeO4", "space_group": "Pnma", "property": "refractive index and optical absorption", "method": {"name": "r²SCAN by independent particles, moved to HSE06's gap, without excitons, local fields, phonons or spin–orbit coupling", "program": "our DFT code"}, "notes": ["The 4f electrons of Tb are held in the core, so every transition from or to them is missing, and the real crystal can absorb light below these onsets.", "The remaining notes are on the crystal's structure and ground state.", "Tb is calculated as trivalent, with its 4f electrons held in the core, so their moment and levels are left out. Its PAW file is pslibrary's, regenerated with an added f projector that was set by agreement with VASP.", "Tb's filled 4f level can really lie above the anions' bands, and narrow the gap greatly.", "The gap in r²SCAN is usually too narrow, unless a real 4f level lies inside it."], "structure": {"cell": {"a": 11.459, "b": 6.47, "c": 5.274}, "sites": [["Na", "4a", 0, 0, 0], ["Tb", "4c", 0.2223, 0.25, 0.4973], ["Ge", "4c", 0.4038, 0.25, 0.0574], ["O", "4c", 0.0453, 0.25, 0.3212], ["O", "4c", 0.3908, 0.25, 0.7309], ["O", "8d", 0.1723, 0.543, 0.7093]], "relaxed_in": "r²SCAN", "starting_structure": "a calculated one from the Materials Project"}, "values": {"refractive_index_at_long_wavelengths": 1.72, "electronic_permittivity": 2.97, "refractive_index_at_589_nm": 1.75, "refractive_index_at_589_nm_by_polarisation": {"along a": 1.76, "along b": 1.73, "along c": 1.74}, "birefringence_at_long_wavelengths": 0.028, "birefringence_at_589_nm": 0.029, "abbe_number": 50, "onset_of_direct_absorption_at_1_per_μm_eV": 5.72, "onset_above_band_gap_eV": 0.25, "onset_of_direct_absorption_at_10_per_μm_eV": 6.52, "direct_absorption_at_589_nm_per_μm": 0, "efficiency_of_an_ideal_solar_cell_0.5_μm_thick_by_direct_absorption_percent": 0.0}, "ground_state": {"method": "r²SCAN", "program": "our DFT code", "energy_above_hull_meV_per_atom": 0, "magnetic_order_without_4f_moments": "none"}, "notes_on_the_results": {"notes": ["Every transition is moved up by 1.12 eV, which makes the least direct gap 5.61 eV, as in HSE06. The band gap in HSE06 is 5.46 eV, and without phonons nothing is absorbed between the two.", "The transition across r²SCAN's least direct gap, at Γ, is forbidden or nearly so: its Kane energy 2|p|²/m is under 0.01 eV. The first transition at that point whose mean Kane energy is 1 eV or more lies 0.04 eV higher.", "Some polarisation reaches 1 per μm at 5.65 eV, and at 5.91 eV all of them do, a spread of 0.26 eV. By axis, it is first reached at 5.88 eV along a, 5.65 eV along b and 5.91 eV along c.", "Up to 13 eV, the mean ε₂, smoothed, has a peak of 5.0 at 9.0 eV.", "The onsets share the error of HSE06's gap. In our tests on crystals other than halides to which it gave 4 to 6 eV, HSE06 missed 14 measured band gaps by 0.4 eV on average, nearly always too narrow, and 28 edges of absorption by as much, either way."], "on_the_method": {"known_error": "We have no test with 4f electrons held in the core, and in our tests on 54 other crystals with direct gaps over 1.2 eV, it missed the refractive index measured below the gap by 3% on average."}}, "run_times": {"this_property": ["Our DFT code, HSE06 single point with band energies (28 atoms, 18 k-points, bands at 6 k-points): 3.4 min on 16 vCPUs (AMD EPYC).", "Our DFT code, r²SCAN single point with independent-particle optics, 2 runs (28 atoms, 48 k-points): 38 s (1 k-point for the optics, 69 empty bands) and 10 min (104 empty bands) on 4 vCPUs (AMD EPYC).", "Together these used 99 vCPU-minutes."]}}